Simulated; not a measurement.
{"formula": "Ag2Zn5Ga5", "space_group": "C2/m", "property": "optical response and colour of a metal", "method": {"name": "r²SCAN", "program": "dft", "known_error": "In our tests on 21 metals, its reflectance near 633 nm missed the measured one by 4 percentage points in the median, but by 19 to 28 in copper, TiN and AuAl₂, and in an earlier test by 38 in VN."}, "notes": ["The spectrum is that of independent particles, without local fields or spin–orbit coupling. The free electrons' damping isn't calculated, but taken as 0.1 eV. The transitions between bands are smeared by 0.1 eV, and their lifetimes, which would smooth peaks and dips, are left out.", "A reflectance is a flat surface's at normal incidence, and the colour is that of its mirror reflection in daylight. They and ε are means over polarisations. The film is free-standing and has that mean ε, and the sunlight is AM1.5G. The sphere is far smaller than the wavelength, and a value for a range is a mean over photon energy.", "The lowest plasmon is taken as the first energy at which ε₁ rises through zero with an ε₂ under 2, or under 5 if that zero is sharp. The strongest peak of energy loss can lie far higher. Over 8 eV ε₁ often grazes zero, so the plasmon can be many eV wide, and another zero could have counted. Its energy hasn't been tested against measurement."], "values": {"unscreened_plasma_energy_of_free_electrons_eV": 6.65, "least_unscreened_plasma_energy_over_polarisations_eV": 5.29, "polarisation_of_plasmon_and_onset": "in the direction in which the crystal conducts best", "lowest_plasmon_eV": 12.68, "interband_onset_eV": null, "reflectance_percent": {"450 nm": 81, "550 nm": 81, "633 nm": 81, "650 nm": 82}, "permittivity_at_633_nm": {"ε1": -33, "ε2": 28}, "interband_ε2": {"0.5 eV": 165, "0.75 eV": 103, "1 eV": 64, "1.25 eV": 55, "1.5 eV": 48, "2 eV": 26, "3 eV": 10, "5 eV": 2.2}, "plasmonic_quality_−ε1/ε2_at_633_nm": 1.2, "colour_CIELAB": {"L*": 92, "a*": 0, "b*": 0, "C*": 0}, "sunlight_absorbed_by_an_opaque_piece_percent": 18, "daylight_through_a_10_nm_film_percent": 12, "width_of_hyperbolic_range_eV": 0.0, "absorption_of_a_small_sphere_in_water_um2_per_um3": {"400 to 700 nm": 6.2, "700 to 1350 nm": 1.7}, "mean_interband_ε2_from_800_to_2500_nm": 79}, "structure": {"cell": {"a": 12.124, "b": 4.514, "c": 7.625, "beta": 105.82}, "sites": [["Ag", "4i", 0.1397, 0, 0.7872], ["Zn", "2a", 0, 0, 0], ["Zn", "4i", 0.0813, 0, 0.4018], ["Zn", "4i", 0.2209, 0, 0.1888], ["Ga", "2d", 0, 0.5, 0.5], ["Ga", "4i", 0.3036, 0, 0.6153], ["Ga", "4i", 0.3865, 0, 0.0181]], "relaxed_in": "r²SCAN", "starting_structure": "a calculated one from the Alexandria database"}, "ground_state": {"method": "r²SCAN", "program": "dft", "energy_above_hull_meV_per_atom": 105, "magnetic_order": "none"}, "notes_on_the_results": {"notes": ["The free electrons' plasma energy is 6.65 eV (7.7 along b, 6.7 at 21° from a and 5.3 at 37° from c). The plasmon is given for light polarised in the direction in which the crystal conducts best. With the transitions between bands, the lowest plasmon lies at 12.68 eV, where that polarisation's ε₁ rises through zero and ε₂, with the free electrons' part, is 0.63.", "For light polarised in the direction in which the crystal conducts best, the ε₂ of the transitions between bands is already over 1 at 0.3 eV, the lowest energy that is looked at, so no onset is given. A clear window, in which it stays under 1 just above the plasmon, is looked for only where the plasmon lies under 5 eV.", "At 633 nm, by axis, ε is −42 + 19i along b, −30 + 33i at 32° from a and −25 + 31i at 48° from c. Depending on the polarisation, the reflectance runs from 78 to 89%, a contrast of 11 points.", "The absorption of a small sphere of it in water has no strong, clear peak between 0.5 and 5 eV, but rises to 102 μm² per μm³ by 5 eV. The sphere's plasmon needs ε₁ near −3.5 and a small ε₂."]}, "run_times": {"this_property": ["r²SCAN single point with independent-particle optics (12 atoms, 300 k-points, 144 bands, k·p interpolation between the k-points): 60 s on 16 vCPUs (AMD EPYC)."]}}